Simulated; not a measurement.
{"formula": "SrBi2S4", "space_group": "Pnma", "property": "relaxed structure and formation energy", "method": {"name": "r²SCAN+rVV10", "program": "dft", "known_error": "On compounds with a large volume per atom in our tests, it missed measured formation enthalpies by 0.06 eV per atom and volumes by 1.7% on average. Its competing phases and elements may have used any of our builds. Put on one zero, their energies agreed within 0.13 meV per atom in nine of ten, but about one magnetic run in fifty ended in another state."}, "notes": ["A learned potential took the relaxation's first steps, and DFT finished it. No distortion of lower symmetry was looked for, except any that an order of spins or orbitals brings, so the crystal may be unstable against one.", "The values with spin–orbit coupling rest on a further run, with no atom moved. All the others leave it out. In our tests on four compounds of Pb, formation energies lay 0.12 eV per atom below measured enthalpies on average without the coupling, and 0.03 below with it.", "The hull is built from a list of measured and predicted phases of these elements, in the same method. Most of those were relaxed by a learned potential and then loosely by DFT, which in a few left the potential's cell as it was.", "Without spin–orbit coupling, which lowers free atoms of Tl, Pb, Bi and Po, the cohesive energy is too high.", "A label such as Bi1 counts that element's sites, in the structure's order.", "The formation energy is relative to fcc Sr (ferromagnetic in r²SCAN+rVV10, unlike the real metal; the moments lower that metal by about 8 meV per Sr atom), rhombohedral Bi and orthorhombic S₈.", "Without spin–orbit coupling, the gap in r²SCAN+rVV10 of a compound of Pb, Bi or Po can be far wider than the real one, as it is in PbTe and Bi₂Te₃.", "With spin–orbit coupling a gap in r²SCAN+rVV10 is usually too narrow, so it needn't be nearer the real one than the gap without."], "values": {"formation_energy_eV_per_atom": -1.048, "energy_above_hull_meV_per_atom": 1, "cohesive_energy_eV_per_atom": 3.81, "band_gap_eV": 1.84, "gap_is_direct": true, "least_direct_gap_eV": 1.84, "density_g_per_cm3": 5.86, "volume_Å3_per_atom": 25.68, "magnetic_order": "none", "formation_energy_with_spin_orbit_eV_per_atom": -0.948, "band_gap_with_spin_orbit_eV": 1.07, "least_direct_gap_with_spin_orbit_eV": 1.07, "dimensions_of_bonding": 3, "is_polar": false, "nearest_neighbours_Å": {"Bi–S": 2.73, "Sr–S": 3.05}, "neighbours": {"Sr": "8 S at 3.05 to 3.37 Å", "Bi1 and Bi2": "6 S at 2.73 to 2.89 Å [BiS₆ octahedron, angles 82 to 109°]", "S1 and S2": "3 Bi at 2.81 to 2.86 Å and 2 Sr at 3.05 to 3.11 Å", "S3": "3 Bi (1 at 2.78 and 2 at 2.89 Å) and 2 Sr at 3.07 Å", "S4": "3 Bi (2 at 2.73 and 1 at 2.75 Å) and 2 Sr at 3.29 and 3.37 Å"}, "shortest_distances_of_other_pairs_Å": {"Sr–Bi": 3.92}, "lowest_mixture_of_other_formulas": [{"formula": "Sr4Bi6S13", "space_group": "P2_1/m", "share_of_atoms": 0.821, "formation_energy_eV_per_atom": -1.178, "structure_is_by_analogy": true}, {"formula": "Bi2S3", "space_group": "Pnma", "share_of_atoms": 0.179, "formation_energy_eV_per_atom": -0.454, "structure_is_from": "the Materials Project"}], "energy_above_that_mixture_meV_per_atom": 1}, "structure": {"cell": {"a": 12.122, "b": 4.042, "c": 14.677}, "sites": [["Sr", "4c", 0.2433, 0.25, 0.1624], ["Bi", "4c", 0.0702, 0.25, 0.3882], ["Bi", "4c", 0.0784, 0.25, 0.8995], ["S", "4c", 0.0869, 0.25, 0.5828], ["S", "4c", 0.2892, 0.25, 0.816], ["S", "4c", 0.3646, 0.25, 0.5325], ["S", "4c", 0.4796, 0.25, 0.2838]], "relaxed_in": "r²SCAN+rVV10", "before_relaxation": {"source": "a guess, made by putting other elements into another crystal's structure, and relaxing or resizing it with learned potentials", "space_group": "Pnma", "cell": {"a": 12.403, "b": 4.049, "c": 14.693}, "sites": [["Sr", "4c", 0.2393, 0.25, 0.1667], ["Bi", "4c", 0.0602, 0.25, 0.3881], ["Bi", "4c", 0.0833, 0.25, 0.9015], ["S", "4c", 0.0969, 0.25, 0.5774], ["S", "4c", 0.3013, 0.25, 0.8213], ["S", "4c", 0.3745, 0.25, 0.542], ["S", "4c", 0.4611, 0.25, 0.2825]]}}, "notes_on_the_results": {"notes": ["Through its 8 S, Sr shares faces with 2 Sr and 2 Bi, edges with 5 Bi, and corners with 2 Sr and 8 Bi. Through its 6 S, Bi1 shares faces with 2 Sr, edges with 4 Bi, and corners with 6 Sr and 4 Bi (Bi–S–Bi 112 to 132°). Through its 6 S, Bi2 shares edges with 5 Sr and 4 Bi, and corners with 2 Sr and 4 Bi (Bi–S–Bi 112 to 132°).", "An estimate puts this formula's other structure higher. It rests on a stored DFT result in the DFT code's r²SCAN+D3, shifted by a fit to the scale of the DFT code's r²SCAN+rVV10. Only the shift depends on a structure that a learned potential relaxed.", "No moments survive from a start with parallel spins.", "The band gap is direct, at Γ."]}, "run_times": {"relaxation_and_ground_state": ["The learned potential PET-MAD, first guess at the structure, which DFT may not use (28 atoms): 11 s on 4 vCPUs (Intel Xeon).", "r²SCAN+rVV10 single point, 2 runs (28 atoms): 15 s (12 k-points, spin-polarised) and 19 s (81 k-points) on 16 vCPUs (AMD EPYC).", "r²SCAN+rVV10 single point (28 atoms, 8 k-points): 16 s on 4 vCPUs (AMD EPYC).", "r²SCAN+rVV10 relaxation (28 atoms, 12 k-points, 8 steps): 28 s on 16 vCPUs (AMD EPYC).", "r²SCAN+rVV10 single point with band energies, 2 runs (28 atoms, 12 k-points): 14 s (bands at 19 k-points) and 33 s (bands at 45 k-points) on 16 vCPUs (AMD EPYC).", "r²SCAN+rVV10+SOC single point with band energies, 2 runs (28 atoms, 8 k-points): 29 s (bands at 10 k-points) and 29 s (with a search for the band edges over many further k-points) on 16 vCPUs (AMD EPYC).", "Together these used 46 vCPU-minutes."]}}